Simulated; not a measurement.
{"formula": "Ga4TiO8", "space_group": "C2/m", "property": "point defect", "of": {"defect": "Ga on Ti's site"}, "method": {"name": "r²SCAN supercell at one k-point, searched from several starting structures in PBEsol, corrected for its size, and set against HSE06's band edges", "program": "VASP 6.6.1, with our DFT code for the band edges and the permittivity, and pydefect 0.10.1 for the correction", "known_error": "This sort of defect wasn't checked systematically, but donors' levels deeper than 0.1 eV were 0.4 eV from measured ones on average, and anion vacancies' 0.6 eV, and localised holes were up to 0.8 eV too deep; formation energies were 0.5 eV off for Schottky and Frenkel pairs, nearly all in halides, and a like calculation of neutral oxygen vacancies was 0.8 eV off."}, "notes": ["Charges from +1 to −1 were calculated, in a supercell of 65 atoms whose images lie 9.5 Å apart. There, at one mean-value k-point, away from Γ, VASP relaxed nine defect structures with PBEsol, and then, with r²SCAN, the best at each charge that the defect held. A relaxation stops, often at its first step in the second functional, once it is predicted to gain under 4 meV more in the first or 8 meV in the second, and that gain is counted. One that runs out of steps may have up to 50 meV left. The size correction (after Kumagai and Oba) uses a static permittivity of 10 to 79 by axis.", "This Ga has no valence electron left to give once the defect's charge is −1, so at +1 the further holes are on the host's atoms. Only the nearest neighbours are listed, so longer bonds may be left out. In such a compound of Ti, HSE06's gap may be too wide as well as too narrow, and the levels' depths err with it. The edges' error also passes into the formation energies of charged states, and of those with a shallow or localised carrier.", "The remaining notes are on the crystal's structure and ground state.", "The gap in r²SCAN is typically 20 to 30% too narrow, by our tests."], "caution": "Some of these results are doubtful; see the notes after them.", "values": {"host_band_gap_eV": 4.26, "stable_charges": [1, 0, -1], "transition_levels": [{"charges": "+1/0", "above_valence_band_eV": null, "below_conduction_band_eV": null}, {"charges": "0/-1", "above_valence_band_eV": 1.22, "below_conduction_band_eV": 3.04, "kind": "hole localised at the defect"}], "formation_energy_with_fermi_level_at_valence_band_top_eV": {"+1": 1.39, "0": 1.64, "-1": 2.86}, "formation_energy_with_fermi_level_in_mid_gap_eV": 0.73, "growth_for_these_energies": {"favours_the_defect": "most", "chemical_potentials_from_elements_at_0_K_eV": {"Ga": -3.57, "Ti": -7.78}, "in_equilibrium_with": ["O₂ gas at 1000 K and 1 bar", "solid Ga₂O₃ from the Materials Project", "solid TiO₂ from the Materials Project"]}, "opposite_growth": {"chemical_potentials_from_elements_at_0_K_eV": {"Ga": -0.18, "Ti": -3.26}, "in_equilibrium_with": ["solid Ga₂O₃ from the Materials Project", "solid TiO₂ from the Materials Project", "solid GaO from our own calculations"], "adds_to_formation_energy_eV": 1.13}, "unpaired_electrons": {"+1": 0, "0": 1, "-1": 0}, "capture_of_a_carrier": {"charge_before": 0, "captures": "electron", "zero_phonon_line_eV": 3.04, "relaxation_energy_eV": 1.15, "mean_phonon_energy_meV": 54, "huang_rhys_factor": 21.2, "classical_barrier_to_nonradiative_capture_eV": 0.77, "emission_peak_if_radiative_eV": 1.89, "emission_width_at_300_K_eV": 0.67}}, "structure": {"cell": {"a": 12.234, "b": 3.023, "c": 9.495, "beta": 124.29}, "sites": [["Ga", "4i", 0.2402, 0, 0.6362], ["Ga", "4i", 0.4642, 0, 0.2877], ["Ti", "2a", 0, 0, 0], ["O", "4i", 0.1076, 0, 0.6891], ["O", "4i", 0.1657, 0, 0.2202], ["O", "4i", 0.3547, 0, 0.5406], ["O", "4i", 0.4428, 0, 0.0794]], "relaxed_in": "r²SCAN", "starting_structure": "a calculated one from the Materials Project"}, "ground_state": {"method": "r²SCAN", "program": "our DFT code", "energy_above_hull_meV_per_atom": 5, "magnetic_order": "none"}, "notes_on_the_results": {"notes": ["Aligned by the mean electrostatic potential, HSE06's valence-band top lies 0.79 eV below r²SCAN's, and its conduction-band bottom 0.51 eV above r²SCAN's, whose gap is 2.97 eV with the supercell's settings. Unless it is said below, a deep level stays put while those edges move, so its depth changes by that edge's shift.", "The level (+1/0) isn't settled, since if the localised hole comes out too deep, it comes out too near the valence band. The crossing (+1/−1) doesn't depend on that, and lies 0.74 eV above the valence-band top. At the level (0/−1) the hole is localised on a single O (one with 3 Ga neighbours). Its energy is taken from the orbital that it empties, in the distorted cell with that orbital filled, since r²SCAN would spread it out, and moves with the valence-band top from r²SCAN to HSE06.", "At a charge of −1, it has 6 O at 1.91 to 2.03 Å, where Ti had 6 O at 1.92 to 1.98 Å. At a charge of +1, it has 6 O at 1.82 to 2.10 Å, where Ti had 6 O at 1.92 to 1.98 Å, and lies 0.3 Å off the site, and one O atom has moved 0.8 Å off its site, and two O have formed a bond of 1.54 Å. At a charge of 0 the defect has the localised hole. 80% of its orbital is on one O. The O's 3 bonds to Ga, of 1.91 Å, lengthen by 0.12 Å.", "These energies put the crystal 5 meV per atom above its competing phases of other formulas, which is within the functional's error, so it is taken as level with them, which narrows the chemical potentials' range or fixes them.", "At a charge of 0 the defect can capture an electron from the conduction-band bottom, which frees 3.04 eV. The atoms then move, by 2.0 amu^½ Å in mass-weighted distance, and give 1.15 eV to phonons, so the emission peaks at 1.89 eV. Of that relaxation, 0.43 eV is the correction for the cell's size, mostly for the ions' polarisation beyond it. The motion and its forces are only those within the cell. By the forces that set off that motion, the phonons' mean energy is 54 meV, and so the Huang–Rhys factor is 21. That makes the band 0.59 eV wide at half its height in the cold, and 0.67 eV at 300 K. The two states' parabolas cross 0.77 eV up, which is the classical barrier to capture without light. Any error in HSE06's gap passes into these energies. Stiff modes rule the phonons' mean energy, so the Huang–Rhys factor is a lower bound. The electron is taken from its band's edge, though by this method it first traps itself in this crystal, by 0.54 eV, which would lower the zero-phonon line by as much. In our tests in GaN, this method's emission peaks were 0.15 to 0.9 eV too low.", "By this method a hole also traps itself in the perfect crystal, by 0.85 eV, so no more than the rest of its depth binds it to the defect.", "These numbers aren't settled, and are only for information. Counted from the valence-band top, the runs put the level (+1/0) at 0.25 eV.", "O₂ is taken as no richer than at 1000 K and 1 bar, and all else is at 0 K. With the Fermi level less than 1.40 eV below the conduction-band bottom its energy is below zero, so it would form until it had pushed the Fermi level back."]}, "run_times": {"this_property": ["Our DFT code, r²SCAN single point (13 atoms, 81 k-points): 9 s on 4 vCPUs (AMD EPYC).", "Our DFT code, HSE06 single point with band energies (13 atoms, 81 k-points, bands at 1 k-point): 51 s on 16 vCPUs (AMD EPYC).", "Our DFT code, r²SCAN single point with band energies (13 atoms, 135 k-points, bands at 4 k-points): 10 s on 4 vCPUs (AMD EPYC).", "Our DFT code, r²SCAN DFPT Γ-point phonons, permittivity and Born charges with their ground state (13 atoms, 81 k-points, further k-points of its own for the field's response): 31 s on 16 vCPUs (AMD EPYC).", "Our DFT code, r²SCAN DFPT Γ-point phonons with their ground state (13 atoms, 240 k-points): 30 s on 16 vCPUs (AMD EPYC).", "pydefect, finite-size charge corrections, 16 runs: 3 to 4 s each on 4 vCPUs (AMD EPYC), summing to 50 s.", "Its runs, timed or not, include those on the perfect crystal, and any on an element, but not those behind its hull of competing phases."]}}